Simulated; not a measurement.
{"property": "capture of carriers at a defect's level", "host": "wurtzite AlN", "formula": "AlN", "space_group": "P6_3mc", "defect": "Li on a site of Al next to Si on a site of Al", "symbol": "Li_Al–Si_Al", "level": "(+1/0)", "series": ["Capture at the levels of Li_Al–Si_Al in wurtzite AlN", "Capture at the (+1/0) level of Li_Al in wurtzite AlN, alone and with a neighbouring defect", "Capture at the (+1/0) level of Si_Al in wurtzite AlN, alone and with a neighbouring defect"], "method": "Every value is calculated by DFT, and not measured, in our plane-wave PAW DFT code. Each is under its method's name: the screened hybrid HSE06; DD-r²SCAN, which is r²SCAN with a share of 1/ε∞ = 0.236 of unscreened exact exchange; the middle-range hybrid HISS; or plain r²SCAN, whose gap is too narrow. The cell has 160 sites, on r²SCAN's lattice, with one mean-value k-point and smooth cutoffs centred on 480 eV (HSE06 and HISS) and 510 eV (DD-r²SCAN and r²SCAN). Each charge's start came from a search of many sites, shapes and spins in r²SCAN and HSE06, on an earlier build. HSE06 relaxed those starts. To find two states that a downhill path joins, one charge's structure is then given the other charge and relaxed. Each method relaxed both states at those spins, and followed each along the line through the minima, with closed shells kept unpolarised. Lower electronic states were searched for at both minima's structures, and not at the other points. The points take a looser SCF tolerance than the default, which moved a test's energy by under 0.2 meV. Where the carrier leaves its orbital on the defect, the difference of the two curves is extended as a straight line. Levels have Kumagai and Oba's correction (Phys. Rev. B 89, 195205), and count from that method's own band edges. The ions beyond the cell are added, as a second vibration that a point charge displaces, to the relaxation energies, Huang–Rhys factors, light, barriers and cross-sections. Cross-sections follow Alkauskas, Yan and Van de Walle (Phys. Rev. B 90, 075202), on each method's anharmonic curves. All take HSE06's electron–phonon coupling with the bands within 26 meV of the edge, uncorrected for the cell's charge, and a point charge's Sommerfeld factor at HSE06's harmonic mean mass. That analysis is by our own code. There is no spin–orbit coupling, dispersion term, vibrational entropy or narrowing of the gap by vibrations.", "lab_check": {"result": "This kind missed most of the marks that were set before it was compared with measurements. Only its levels passed. The figures are HSE06's, mostly for Si, Ge and GaN, and no gate oxide or silicon nitride was checked.", "levels": "Passed in HSE06 and DD-r²SCAN, and missed in the other two. 55 of 57 were found, and missed by 0.13 eV on average (10% of the gap), and by up to 0.67. DD-r²SCAN's missed by 0.13, HISS's by 0.18 and r²SCAN's by 0.28. Differences within a host missed by 0.14 eV, which is 90% of their mean size, though those over 0.2 eV had the right sign in 93% of pairs. The only three in oxides (Ga₂O₃ and ZnO) were all about 0.4 eV too shallow (34 to 71% of their depth). HSE06's gaps of GaN and AlN are 8% too narrow, and the other hybrids' 5 to 16% too wide. Oxides' gaps may be further off.", "relaxation_energies": "Missed. 20 were too large by 0.17 eV on average (53% of the measured mean), as an offset and not a factor, and the other hybrids' were larger still. In GaN about 0.07 eV of that comes from how the measured ones are defined. Changes within a host were good to 28%, and those over 0.1 eV had the right sign in 96% of pairs. Ten phonon energies were 37% too low, largely as they leave out the ions beyond the cell.", "light": "Missed. All 16 energies were too low, by 0.45 eV on average (17%; DD-r²SCAN's missed by 12% and HISS's by 11%) and by up to 1.3 in ZnO, though changes over 0.2 eV within a host all had the right sign. Ten widths in GaN were within 11% on average, but their order was unreliable.", "cross_sections": "Missed badly. 30 of 44 got a value. The 16 that release under three times their relaxation energy were off by a median factor of 10, and by up to 10⁵. The other 14 were off by a median factor of about 6,000, and by up to 10¹⁰ or more, nearly all too low, as were all 7 at attractive centres.", "barriers": "Missed. The cross-sections' own had a value for only 11, which missed by 0.02 eV on average, or as much as their size. Of the 16 classical barriers on the curves, 8 were under 0.1 eV, and the rest were 0.12 to 2.3 eV. So a high barrier or a small cross-section here doesn't show that the real capture is slow."}, "known_error": "A random sample, of 69 levels of 25 defects, was repeated in HSE06 in a cell about twice as large, at one k-point. In gaps over 2 eV the levels moved by 0.3% of the gap on average, the relaxation energies by 1.5% of their mean and the barriers by 5% of theirs. In narrower gaps those were 1.3%, 7% and 27%, the last mostly in a few cases. Cross-sections typically moved under twofold, but at worst by over 10⁵ (in Ge). By the later, fuller set of those repeats, about one in nine distances between the minima, and one in seven Huang–Rhys factors, moved by 10% or more. Searching 26 crossings in all coordinates changed their barriers by about 20% of their mean, and lowered 5 by over 0.1 eV. In a small cell, VASP's HSE06 repeated 172 sums of the two relaxation energies to 0.3% of their mean in the wider gaps, and to 0.5% in the narrower. In one more it ended in another electronic state, and was 55% higher. A barrier that rests on an extended curve is rough. Searching 61 defects again, with three times the random moves, found a lower state at 7 of their 183 stable charges (4%).", "definitions": "Q is the mass-weighted distance along the straight line from the higher charge's minimum (x = 0) to the lower's (x = 1). A charge's relaxation energy is its energy at the other's structure above its own minimum. Its phonon energy is from the cell's curvature along Q about that minimum, and its Huang–Rhys factor counts the phonons in its relaxation. A barrier on the curves is the least classical energy at which the two states meet, with the carrier at its band's edge. Tunnelling or a crossing off the line can make a real activation energy far lower, and a repulsive centre's field adds to it. Marcus's is (released − λ)²/4λ, for the mean relaxation energy λ, where the two are within twofold. A capture is inverted if it releases more than the final charge's relaxation energy. Light's energies are vertical ones, between the level and that band's edge. They're given where they lie in the gap and both charges keep the carrier on the defect, and don't show that it glows. A width is at half height, for a Gaussian. It takes one vibration along the line for all those in the cell, and so is narrower than they would give wherever soft and stiff ones both take part. A cross-section is for direct capture by many phonons alone, into one final structure, and is the coefficient over √(3kT/m), with the density-of-states mass. It leaves out capture through excited or hydrogen-like states, other vibrations, Auger capture and light, so a real one can be far larger. The carrier is taken to be in its band, though many oxides trap holes by themselves. A host's atom between the sites, with an empty site beside it, has sometimes just swung aside by about 1 Å, with its bonds whole. A small v is a vacancy.", "notes_with_values_in_HSE06_unless_they_name_another_method": ["Some of these results are doubtful; see the notes after them."], "band_gap_eV": {"HSE06": 5.59, "DD-r²SCAN": 6.65, "HISS": 6.62, "r²SCAN": 4.91}, "level_above_valence_band_eV": {"HSE06": 0.65, "DD-r²SCAN": 1.2, "HISS": 1.15, "r²SCAN": 0.16}, "distance_between_the_minima_u½Å": {"HSE06": 1.28, "DD-r²SCAN": 1.3, "HISS": 1.33, "r²SCAN": 1.13}, "longest_move_of_an_atom_Å": {"HSE06": 0.15, "DD-r²SCAN": 0.14, "HISS": 0.14, "r²SCAN": 0.13}, "part_of_each_relaxation_energy_from_ions_beyond_the_cell_eV": 0.2, "states": [{"charge": 1, "net_spin_μB": 0, "structure_in_HSE06": "One Li lies on a 4-fold site of Al, with 4 N at 1.89 to 2.31 Å. One Si lies on a 4-fold site of Al, with 4 N at 1.72 to 1.79 Å. Those two atoms are 3.01 Å apart.", "relaxation_is_a_rough_one_from_an_extended_curve_in": "r²SCAN", "relaxation_energy_eV": {"HSE06": 0.72, "DD-r²SCAN": 0.89, "HISS": 0.97, "r²SCAN": 0.48}, "phonon_energy_meV": {"HSE06": 55, "DD-r²SCAN": 58, "HISS": 59, "r²SCAN": 51}, "Huang_Rhys_factor": {"HSE06": 11.0, "DD-r²SCAN": 14.0, "HISS": 15.0, "r²SCAN": 7.2}}, {"charge": 0, "net_spin_μB": 1, "structure_in_HSE06": "One Li lies on a 4-fold site of Al, with 4 N at 1.93 to 2.36 Å. One Si lies on a 4-fold site of Al, with 4 N at 1.71 to 1.80 Å. Those two atoms are 3.11 Å apart.", "relaxation_energy_eV": {"DD-r²SCAN": 0.9, "HISS": 0.99, "r²SCAN": 0.55}, "phonon_energy_meV": {"HSE06": 60, "DD-r²SCAN": 63, "HISS": 65, "r²SCAN": 56}, "Huang_Rhys_factor": {"HSE06": 11.0, "DD-r²SCAN": 13.0, "HISS": 14.0, "r²SCAN": 8.1}}], "electron_capture": {"reaction": "Li_Al–Si_Al(+1) + e⁻ → Li_Al–Si_Al(0)", "centre": "attractive", "energy_released_eV": {"HSE06": 4.94, "DD-r²SCAN": 5.44, "HISS": 5.47, "r²SCAN": 4.74}, "barrier_rests_on_an_extended_curve_in": "HSE06, DD-r²SCAN, HISS and r²SCAN", "barrier_on_the_curves_eV": {"HSE06": "over 2.5", "DD-r²SCAN": "over 2.5", "HISS": "over 2.5", "r²SCAN": "over 2.5"}, "Marcus's_barrier_eV": {"HSE06": "over 2.5", "DD-r²SCAN": "over 2.5", "HISS": "over 2.5", "r²SCAN": "over 2.5"}, "emitted_light_eV": {"HSE06": 4.19, "DD-r²SCAN": 4.55, "HISS": 4.48, "r²SCAN": 4.19}, "its_width_at_0_K_eV": {"HISS": 0.6, "r²SCAN": 0.43}, "absorbed_light_that_frees_the_carrier_eV": {"DD-r²SCAN": 6.33, "HISS": 6.44}, "doubts_on_the_cross_section": "In HSE06 the capture releases over three times its relaxation energy, where one vibration gives far too little, and other routes usually take over. The coupling was taken at a minimum beyond the stretch over which the curves follow one orbital, so it may be another orbital's. An attractive centre often captures much faster through its hydrogen-like states.", "direct_multiphonon_cross_section_at_300_K_cm²": {"HSE06": "under 1e-24", "DD-r²SCAN": "under 1e-24", "HISS": "under 1e-24", "r²SCAN": "under 1e-24"}, "in_HSE06": {"coupling_eV_per_u½Å": 0.011, "coupling_taken_at": "Li_Al–Si_Al(0)", "Sommerfeld_factor_at_300_K": 11.0}}, "hole_capture": {"reaction": "Li_Al–Si_Al(0) + h⁺ → Li_Al–Si_Al(+1)", "centre": "neutral", "energy_released_eV": {"HSE06": 0.65, "DD-r²SCAN": 1.2, "HISS": 1.15, "r²SCAN": 0.16}, "barrier_rests_on_an_extended_curve_in": "HSE06, DD-r²SCAN and HISS", "barrier_on_the_curves_eV": {"HSE06": 0.01, "DD-r²SCAN": 0.04, "HISS": 0.01, "r²SCAN": 0.07}, "Marcus's_barrier_eV": {"HSE06": 0.0, "DD-r²SCAN": 0.03, "HISS": 0.01, "r²SCAN": 0.06}, "emitted_light_eV": {"DD-r²SCAN": 0.32, "HISS": 0.18}, "absorbed_light_that_frees_the_carrier_eV": {"HSE06": 1.4, "DD-r²SCAN": 2.1, "HISS": 2.14, "r²SCAN": 0.72}, "doubts_on_the_cross_section": "The coupling was taken at a minimum beyond the stretch over which the curves follow one orbital, so it may be another orbital's.", "direct_multiphonon_cross_section_at_300_K_cm²": {"HSE06": 5.8e-16, "DD-r²SCAN": 3.7e-16, "HISS": 5.6e-16, "r²SCAN": 1e-16}, "its_range_among_the_hybrids_in_decades": 0.2, "in_HSE06": {"coupling_eV_per_u½Å": 0.012, "coupling_taken_at": "Li_Al–Si_Al(+1)", "Sommerfeld_factor_at_300_K": 1.0, "coefficient_at_300_K_cm³_per_s": 5.3e-09, "cross_section_cm²": {"150 K": 8.7e-16, "450 K": 4.3e-16}, "its_activation_energy_near_300_K_eV": -0.02}}, "agreement_between_methods": {"the_level_lies": {"in the gap's lower half": "HSE06, DD-r²SCAN, HISS and r²SCAN"}, "the_lower_barrier_on_the_curves_is": {"the hole's": "HSE06, DD-r²SCAN, HISS and r²SCAN"}, "the_electron's_capture_is": {"inverted": "HSE06, DD-r²SCAN, HISS and r²SCAN"}, "the_hole's_capture_is": {"not inverted": "HSE06 and r²SCAN", "inverted": "DD-r²SCAN and HISS"}, "range_of_λ_among_the_hybrids_as_percent_of_its_mean": 28}, "atoms_in_HSE06": {"orbital_that_takes_the_carrier": "By Löwdin's projections at x = 0.5 and one k-point, which can make like atoms differ, it has 69% on N6 (mostly p), and 3% on the half of the atoms that is furthest from the defect.", "bonds_and_near_distances_that_change_most_Å_from_+1_to_0": ["N6–Li1 2.198 → 1.949", "Al2–N6 1.895 → 1.821", "Al1–N6 1.922 → 1.850", "N1–Li1 1.940 → 2.010", "Al3–N6 1.895 → 1.827", "N7–Li1 2.306 → 2.358"], "columns": "atom | place at x = 0, in Å from the defect's middle | move to x = 1, in Å | moments at x = 0 and 1, in μB | Bader charges likewise", "nearest_atoms": ["Li1 | -0.78 1.29 -0.09 | -0.03 0.10 -0.04 | -0.01 0.01 | 0.88 0.87", "Si1 | 0.78 -1.29 0.09 | 0.00 0.00 0.00 | 0.00 0.00 | 3.13 3.13", "N1 | 0.87 0.33 -0.48 | 0.00 -0.01 0.00 | 0.01 0.02 | -2.42 -2.42", "N2 | -0.69 -2.13 -0.46 | 0.00 -0.01 0.00 | 0.00 0.00 | -2.46 -2.46", "N3 | 2.23 -2.17 -0.46 | 0.00 0.00 0.00 | 0.00 0.00 | -2.46 -2.46", "N4 | 0.76 -1.30 1.88 | 0.00 0.00 0.00 | 0.00 0.00 | -2.46 -2.46", "N5 | -2.44 0.48 -0.49 | -0.01 -0.03 -0.01 | 0.02 0.03 | -2.41 -2.42", "N6 | -0.81 3.43 -0.57 | 0.01 -0.13 0.07 | -0.68 0.04 | -1.79 -2.42", "N7 | -0.80 1.41 2.21 | 0.00 -0.01 0.01 | 0.65 0.65 | -1.83 -1.84", "Al1 | -0.80 3.20 -2.48 | 0.00 0.00 0.13 | -0.03 0.00 | 2.48 2.48", "Al2 | 0.82 4.12 0.12 | -0.08 -0.03 -0.04 | -0.03 0.00 | 2.48 2.48", "Al3 | -2.43 4.12 0.12 | 0.09 -0.04 -0.03 | -0.03 0.00 | 2.48 2.48", "N8 | 0.76 5.89 -0.50 | 0.01 0.01 0.01 | -0.04 0.00 | -2.45 -2.48"]}, "curves_in_HSE06": {"columns": "x | Q in u½Å | the cell's energy in eV above its own minimum, of Li_Al–Si_Al(+1) | of Li_Al–Si_Al(0). Brackets mark a point that the curve leaves out, as one charge's electrons are changing their state there or before it, and a dash one that wasn't obtained.", "points": ["-2.15 | -2.75 | 2.585 | (3.626)", "-1.56 | -1.99 | 1.390 | (2.346)", "-1.01 | -1.29 | 0.594 | (1.472)", "-0.48 | -0.62 | 0.139 | (0.920)", "0.00 | 0.00 | 0.000 | (0.551)", "0.25 | 0.32 | 0.038 | 0.347", "0.50 | 0.64 | 0.149 | 0.165", "0.75 | 0.96 | 0.329 | 0.043", "1.00 | 1.28 | (0.524) | 0.000", "1.45 | 1.86 | (0.766) | 0.157", "1.88 | 2.41 | – | 0.619", "2.30 | 2.95 | – | 1.422", "2.72 | 3.48 | – | 2.630"]}, "host_crystal": {"primitive_cell_Å": ["3.1071 0.0000 0.0000", "-1.5536 2.6908 0.0000", "0.0000 0.0000 4.9789"], "supercell_matrix": [[-4, 0, 0], [1, -2, 2], [2, 5, 0]], "nearest_image_Å": 12.4, "means_over_directions_in_r²SCAN": {"optical_permittivity": 4.24, "static_permittivity": 8.23, "mean_longitudinal_optical_phonon_meV": 113}, "masses_of_one_band_and_valley_in_HSE06": {"electron": {"density_of_states": 0.3, "harmonic_mean": 0.3}, "hole": {"density_of_states": 1.6, "harmonic_mean": 0.64}}}, "notes_on_the_results": {"notes_with_values_in_HSE06_unless_they_name_another_method": ["In the search for starts Li_Al–Si_Al(+1) had another spin within 0.1 eV, so its spin is undecided.", "In r²SCAN the search's lowest Li_Al–Si_Al(+1) had a net spin of 2 μB, but that method's values here are at HSE06's spin.", "Li_Al–Si_Al(+1) has opposed moments, and may be a broken-symmetry stand-in for its true spin state.", "In HSE06, DD-r²SCAN, HISS and r²SCAN Li_Al–Si_Al(0) changes its electronic state on the way to the conduction band, probably as its remaining hole hops to the carrier's atom. Its curve is extended from before that change.", "In HSE06 the carrier changes its orbital on the defect between the minima. The curves keep to one orbital, so barriers beyond that change are less sure."]}, "run_times": ["HSE06 relaxation and search for lower electronic states in our DFT code, 3 runs (160 atoms): 18 to 25 s each on one H100.", "HSE06 in our DFT code: both charges' relaxations, the points of both curves, and the searches for lower electronic states (160 atoms): 137 s on one H100.", "HSE06 relaxation of the perfect supercell, and band edges in the primitive cell, in our DFT code (160 atoms): 16 s on one H200.", "HSE06 electron–phonon couplings with the band edges in our DFT code (160 atoms): 118 s on one H100.", "DD-r²SCAN in our DFT code: both charges' relaxations, the points of both curves, and the searches for lower electronic states (160 atoms): 196 s on one H100.", "DD-r²SCAN relaxation of the perfect supercell, and band edges in the primitive cell, in our DFT code (160 atoms): 17 s on one H200.", "HISS in our DFT code: both charges' relaxations, the points of both curves, and the searches for lower electronic states (160 atoms): 225 s on one H100.", "HISS relaxation of the perfect supercell, and band edges in the primitive cell, in our DFT code (160 atoms): 34 s on one H200.", "r²SCAN in our DFT code: both charges' relaxations, the points of both curves, and the searches for lower electronic states (160 atoms): 613 s on 32 vCPUs (Intel Xeon 6975P-C).", "r²SCAN relaxation of the perfect supercell, and band edges in the primitive cell, in our DFT code (160 atoms): 12 s on one H200."]}